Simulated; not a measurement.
{"formula": "Co2Ni3Pt4", "space_group": "C2/m", "property": "magnetocrystalline anisotropy and orbital moments", "method": {"name": "r²SCAN with spin–orbit coupling, in the projected form, by second variation, summed by tetrahedra, without the spins' canting", "program": "dft", "known_error": "On 20 ferromagnetic metals in our tests, given their measured structures and orders, it had the measured easy direction for 16 and the anisotropy constant within a factor of two for 10, but another order can reverse its sign. r²SCAN has no unique form for spins that can tilt. On 60 random magnets with small cells, in the DFT code but with smearing, older PAW data and coarser k-meshes, the spin–orbit part in its multicollinear form, which we trust less, differed from the projected form's by a median of 21%, and had the other sign for 6."}, "notes": ["The anisotropy field is 2K/M, the magnetic hardness is √(K/μ₀M²), and the bound on the energy product is for a coercivity as large as that field.", "With so heavy an element, second variation can be a third off a self-consistent result.", "The anisotropy is for 0 K, and includes the dipolar energy. We haven't tested the orbital moments against measurements.", "An element's sites are numbered as they come in the structure.", "The remaining notes are on the crystal's structure and ground state.", "r²SCAN puts the magnetic metals Cr, Fe and Co too low in energy beside many of their compounds, so one that has been made can seem unstable, most of all where that element is among its competing phases.", "r²SCAN can give a metal moments that are too large, or that the real one lacks, and can choose the wrong order."], "values": {"anisotropy_constant_MJ_per_m3": 1.94, "anisotropy_energy_meV_per_magnetic_atom": 0.28, "easy_axis": "[201]", "hard_axis": "b", "direction_is_clear_of_the_k_point_error": true, "anisotropy_field_T": 6.1, "magnetic_hardness_parameter": 1.94, "bound_on_the_energy_product_kJ_per_m3": 128, "spin_magnetisation_T": 0.8, "orbital_moments_μB": {"spins along [201]": {"Co": 0.051, "Ni1": 0.023, "Ni2": 0.04, "Pt1": 0.08, "Pt2": 0.082}, "spins along [0.10 0 1]": {"Co": 0.087, "Ni1": 0.041, "Ni2": 0.019, "Pt1": 0.07, "Pt2": 0.08}}}, "structure": {"cell": {"a": 13.624, "b": 2.682, "c": 7.158, "beta": 116.02}, "sites": [["Co", "4i", 0.3248, 0, 0.0058], ["Ni", "2a", 0, 0, 0], ["Ni", "4i", 0.148, 0, 0.6753], ["Pt", "4i", 0.1886, 0, 0.3131], ["Pt", "4i", 0.4874, 0, 0.68]], "relaxed_in": "r²SCAN", "starting_structure": "a calculated one from the Alexandria database"}, "ground_state": {"method": "r²SCAN", "program": "dft", "energy_above_hull_meV_per_atom": 47, "magnetic_order": "ferromagnetic"}, "notes_on_the_results": {"notes": ["Spin–orbit coupling is added to the collinear state by second variation. In r²SCAN the spin moments within atomic spheres are Co 2.17, Ni1 1.03, Ni2 0.89, Pt1 0.35, Pt2 0.36 μB. The magnetic atoms are taken to be those of Co, Ni1 and Ni2.", "The easiest direction is [201]. Spins along [0.10 0 1] cost 0.284 meV per magnetic atom more, and along b, the hardest, 0.612. The barrier between the first two is K = 1.94 MJ/m³, to within about 0.15 from the k-points and how they are summed.", "In meV per magnetic atom, the energy along [0.10 0 1] less that along [201] is made of +0.232 from spin–orbit coupling in second variation with smearing, +0.043 from removing the smearing and +0.010 from the dipolar fields between the atoms (without a sample's shape). Half the change in each element's spin–orbit energy is Co −0.144, Ni +0.051, Pt +0.372. That splits what two elements cause together equally between them, and would add up to the first part if second order were exact.", "Orbital moments are means over a site's atoms, projected on orthogonalised (Löwdin) atomic orbitals, in second variation, and positive where parallel to the atom's spin.", "The dipolar part is summed over the spin density of the run without spin–orbit coupling. It leaves out each atom's field on itself, taking an atom to be all the points that lie nearest to it.", "In its projected form, r²SCAN sees the spin density only along the direction that is being tested, so a tilt of the spins away from that direction has no exchange field. Symmetry lets the spins cant when they lie along some of these directions. The projected form leaves out the energy of that canting, which can exceed the whole anisotropy, and reverse its sign.", "The finest k-mesh has 10,935 points. The directions' energies are summed on it by tetrahedra, which have no smearing but converge more slowly with the k-mesh. The density, the spin and orbital moments and the elements' shares have a Gaussian smearing of 0.1 eV. The PAW data and the cutoff, of 627 eV, are the defaults of the DFT code."]}, "run_times": {"this_property": ["r²SCAN single point (9 atoms, 405 k-points, spin-polarised): 28 s on 8 vCPUs (Intel Xeon).", "NumPy and SciPy, dipolar sum over the spin density: 3 s on 8 vCPUs (Intel Xeon).", "r²SCAN single point with force-theorem magnetic anisotropy, continued from the converged state, 2 runs (9 atoms, 405 k-points, spin-polarised): 4.7 min (3,240-point k-mesh for the non-self-consistent bands) and 13 min (10,935-point k-mesh for the non-self-consistent bands) on 8 vCPUs (Intel Xeon).", "Together these used 2.4 vCPU-hours."]}}